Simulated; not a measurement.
{"formula": "AcInTe2", "space_group": "R-3m", "property": "spin–orbit splittings at the band edges", "method": {"name": "r²SCAN with spin–orbit coupling", "program": "dft", "known_error": "In our tests on 11 semiconductors with no atom heavier than tellurium, r²SCAN's split-off energies were typically 5% under the measured ones (in Carrier and Wei, arXiv:cond-mat/0403409), while its gaps are usually too narrow, and its spin splittings have had only one test against measurement (Sakano et al., arXiv:1205.3005)."}, "notes": ["The bands, and so the gap, were made self-consistent with spin–orbit coupling, with no atom moved.", "The crystal has an inversion, which with time reversal keeps every level twofold, so no band's spins are split.", "Coordinates of k are in the reciprocal axes of the conventional cell.", "The remaining notes are on the crystal's structure and ground state.", "Without spin–orbit coupling, a narrow gap in r²SCAN+rVV10 of a compound of Sb, Te, Hg or Tl can be too wide as well as too narrow."], "structure": {"cell": {"a": 4.747, "c": 24.023}, "sites": [["In", "3a", 0, 0, 0], ["Ac", "3b", 0, 0, 0.5], ["Te", "6c", 0, 0, 0.2457]], "relaxed_in": "r²SCAN+rVV10", "starting_structure": "a calculated one from the Alexandria database"}, "values": {"r²SCAN_gap_without_the_coupling_eV": 0.83, "r²SCAN_gap_with_the_coupling_eV": 0.79, "valence_top_at": "zone-boundary point k = (0, 0, 1.5)", "conduction_bottom_at": "zone-boundary point k = (0, 0.5, 1)", "valence_spin_splitting_meV": 0, "valence_spin_splitting_coefficient_α_eV_Å": 0, "conduction_spin_splitting_meV": 0, "conduction_spin_splitting_coefficient_α_eV_Å": 0}, "ground_state": {"method": "r²SCAN+rVV10", "program": "dft", "energy_above_hull_meV_per_atom": 95, "magnetic_order": "none"}, "notes_on_the_results": {"notes": ["Without the coupling, neither edge is a threefold level that lies clear of the other bands, so no split-off energy is given."]}, "run_times": {"this_property": ["r²SCAN single point, 2 runs (4 atoms): 6 s (64 k-points) and 11 s (256 k-points) on 4 vCPUs (Intel Xeon).", "r²SCAN single point with band energies, 2 runs (4 atoms, 196 k-points): 13 s (bands at 8 k-points) and 23 s (bands at 98 k-points) on 4 vCPUs (Intel Xeon).", "r²SCAN+SOC single point with band energies (4 atoms, 108 k-points, with a search for the band edges over many further k-points): 56 s on 16 vCPUs (Intel Xeon).", "Together these used 18 vCPU-minutes."]}}